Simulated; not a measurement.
{"formula": "YZr2Ni", "space_group": "P4mm", "property": "relaxed structure and formation energy", "method": {"name": "r²SCAN", "program": "dft", "known_error": "On alloys and other crystals with few anions or none in our tests, it missed measured formation enthalpies by 0.05 eV per atom and volumes by 1.5% on average. Its competing phases and elements may have used any of our builds. Put on one zero, their energies agreed within 0.13 meV per atom in nine of ten, but about one magnetic run in fifty ended in another state."}, "notes": ["A learned potential took the relaxation's first steps, and DFT finished it. No distortion of lower symmetry was looked for, except any that an order of spins or orbitals brings, so the crystal may be unstable against one.", "The hull is built from a list of measured and predicted phases of these elements, in the same method. Most of those were relaxed by a learned potential and then loosely by DFT, which in a few left the potential's cell as it was.", "In our tests the cohesive energies of 22 transition metals missed by 0.4 eV per atom on average, and a compound carries its elements' errors in proportion.", "The states at the Fermi level are averaged over about 0.1 eV.", "A label such as Zr1 counts that element's sites, in the structure's order.", "The formation energy is relative to hcp Y (ferromagnetic in r²SCAN, unlike the real metal; the moments lower that metal by about 40 meV per Y atom), ω-Zr (lower in r²SCAN than its usual form) and ferromagnetic fcc Ni.", "Our list of phases has no other structure of this formula, so none was compared."], "values": {"formation_energy_eV_per_atom": -0.134, "energy_above_hull_meV_per_atom": 94, "cohesive_energy_eV_per_atom": 5.17, "band_gap_eV": 0.0, "states_at_fermi_level_per_eV_per_atom": 0.72, "unenhanced_sommerfeld_coefficient_mJ_per_K2_per_mol_of_atoms": 1.69, "density_g_per_cm3": 6.29, "volume_Å3_per_atom": 21.8, "magnetic_order": "none", "dimensions_of_bonding": 3, "is_polar": true, "nearest_neighbours_Å": {"Zr–Ni": 2.69, "Y–Ni": 3.01, "Zr–Zr": 3.12}, "neighbours": {"Y": "4 Ni at 3.01 Å, 4 Y at 3.25 Å and 5 Zr (1 at 3.34 and 4 at 3.62 Å)", "Zr1": "4 Ni at 2.69 Å, 8 Zr (4 at 3.12 and 4 at 3.25 Å) and 1 Y at 3.34 Å", "Zr2": "8 Zr (4 at 3.12 and 4 at 3.25 Å), 1 Ni at 3.52 Å and 4 Y at 3.62 Å", "Ni": "4 Zr at 2.69 Å, 4 Y at 3.01 Å and 4 Ni at 3.25 Å"}, "lowest_mixture_of_other_formulas": [{"formula": "Zr2Ni", "space_group": "I4/mcm", "share_of_atoms": 0.75, "formation_energy_eV_per_atom": -0.305, "structure_is_from": "the Materials Project"}, {"formula": "Y", "share_of_atoms": 0.25}], "energy_above_that_mixture_meV_per_atom": 94}, "structure": {"cell": {"a": 3.249, "c": 8.26}, "sites": [["Y", "1a", 0, 0, 0], ["Zr", "1a", 0, 0, 0.4042], ["Zr", "1b", 0.5, 0.5, 0.6606], ["Ni", "1b", 0.5, 0.5, 0.2348]], "relaxed_in": "r²SCAN", "before_relaxation": {"source": "a calculated one from the Alexandria database", "space_group": "P4mm", "cell": {"a": 3.283, "c": 8.115}, "sites": [["Y", "1a", 0, 0, 0], ["Zr", "1a", 0, 0, 0.4124], ["Zr", "1b", 0.5, 0.5, 0.6714], ["Ni", "1b", 0.5, 0.5, 0.2375]]}}, "notes_on_the_results": {"notes": ["No lower state came from starting with parallel or opposed spins."]}, "run_times": {"relaxation_and_ground_state": ["The learned potential PET-OMat, first guess at the structure, which DFT may not use (4 atoms): 8 s on 4 vCPUs (AMD EPYC).", "r²SCAN single point, 11 runs: from 7 s (4 atoms, 512 k-points, light settings) to 36 s (8 atoms, 256 k-points, spin-polarised, light settings) on 4 vCPUs, summing to 3.4 min.", "r²SCAN relaxation (4 atoms, 432 k-points, 7 steps): 20 s on 4 vCPUs (Intel Xeon).", "r²SCAN relaxation (4 atoms, 2,400 k-points, 4 steps): 13 s on 16 vCPUs (AMD EPYC).", "r²SCAN single point with band energies (4 atoms, 486 k-points, bands at 243 k-points): 33 s on 4 vCPUs (Intel Xeon).", "Together these used 21 vCPU-minutes."]}}